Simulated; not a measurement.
{"formula": "AgScP2Se6", "space_group": "P-31c", "property": "point defect", "of": {"defect": "Se vacancy"}, "method": {"name": "HSE06 supercell at one k-point, with the atoms held where r²SCAN+rVV10 left them after a search in PBEsol, and corrected for its size", "program": "VASP 6.6.1, with our DFT code for the band gap and the permittivities, and pydefect 0.10.1 for the correction", "known_error": "Seven anion vacancies' levels were 0.5 eV from measured ones on average."}, "notes": ["Charges from +2 to −2 were calculated, in a supercell of 60 atoms whose images lie 11.2 Å apart. There, at one mean-value k-point, away from Γ, VASP relaxed 14 defect structures with PBEsol, and then, with r²SCAN+rVV10, the best at each charge that the defect held. A relaxation stops, often at its first step in the second functional, once it is predicted to gain under 4 meV more in the first or 8 meV in the second, and that gain is counted. One that runs out of steps may have up to 50 meV left. The size correction (after Kumagai and Oba) uses a static permittivity of 6.2 to 14.7 by axis.", "The remaining notes are on the crystal's structure and ground state.", "r²SCAN+rVV10 puts Cu's and Ag's filled d levels too high, so such a compound's gap is typically 0.6 to 1.1 eV too narrow, and can close."], "caution": "Some of these results are doubtful; see the notes after them.", "values": {"host_band_gap_eV": 2.39, "stable_charges": null, "transition_levels": [{"charges": "0/-2", "above_valence_band_eV": null, "below_conduction_band_eV": null}]}, "structure": {"cell": {"a": 6.465, "c": 13.42}, "sites": [["Ag", "2c", "1/3", "2/3", 0.25], ["Sc", "2a", 0, 0, 0.25], ["P", "4f", "1/3", "2/3", 0.6668], ["Se", "12i", 0.0212, 0.3308, 0.6194]], "relaxed_in": "r²SCAN+rVV10", "starting_structure": "a calculated one from the Materials Project"}, "ground_state": {"method": "r²SCAN+rVV10", "program": "our DFT code", "energy_above_hull_meV_per_atom": 0, "magnetic_order": "none"}, "notes_on_the_results": {"notes": ["VASP then ran HSE06 on three of the defect's structures and on the perfect cell, with the atoms held. Those are the states that were stable in r²SCAN or might become so, and the hybrid hasn't tested any other charge. The valence-band top is the perfect cell's highest level, moved by r²SCAN's step from its k-point to the true top, and the gap of 2.4 eV is HSE06's by our DFT code.", "The study in r²SCAN has these doubts. At a charge of −2, but for the move of the conduction-band bottom to HSE06's, electrons are bound hardly more deeply than in the perfect crystal, if at all, and may lie on the host. So that charge isn't counted. Whether a charge more negative than 0 is stable isn't known, since that turns on an energy that this method can't give. The hybrid ran only on its structures, so a level beside a charge of −2 isn't settled here either.", "As the Fermi level rises through the gap, the defect's charge seems to go from 0 to −2. (0/−2) isn't settled, and came out 2.05 eV above the valence-band top and 0.34 eV below the conduction-band bottom. It takes more than one electron at once (negative U), and there the charge −1 lies 0.24 eV higher. No positive state was found to be stable in the gap.", "Counting from the valence-band top, the study from r²SCAN+rVV10's energies, in the same gap, has (0/−2) at 1.93 eV. Not all of that study's levels are settled.", "At a charge of 0, its nearest P (at first 2.19 Å away) moves about 0.35 Å inwards. At a charge of −2, its nearest P (at first 2.19 Å away) moves about 0.25 Å inwards."]}, "run_times": {"this_property": ["Our DFT code, r²SCAN single point, 2 runs (20 atoms): 22 s (32 k-points) and 36 s (108 k-points) on 4 vCPUs (AMD EPYC).", "Our DFT code, r²SCAN single point with band energies, 3 runs (20 atoms, 32 k-points): from 12 s (bands at 40 k-points) to 18 s (bands at 45 k-points) on 16 vCPUs (AMD EPYC), summing to 43 s.", "Our DFT code, r²SCAN single point with band energies (20 atoms, 48 k-points, bands at 4 k-points): 37 s on 4 vCPUs (AMD EPYC).", "Our DFT code, HSE06 single point with band energies (20 atoms, 32 k-points, bands at 3 k-points): 3.2 min on 16 vCPUs (AMD EPYC).", "Our DFT code, r²SCAN DFPT Γ-point phonons, permittivity and Born charges with their ground state (20 atoms, 48 k-points, further k-points of its own for the field's response): 2.1 min on 16 vCPUs (AMD EPYC).", "pydefect, finite-size charge corrections, 16 runs: 2 to 3 s each on 4 vCPUs, summing to 37 s.", "Its runs, timed or not, include those on the perfect crystal, and the semilocal search for the defect's structures."]}}